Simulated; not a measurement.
{"formula": "C15H17N3OS", "space_group": "P-1", "property": "orbital make-up of the electronic states", "method": {"name": "r²SCAN+rVV10, with Löwdin's projections of the states", "program": "our DFT code", "known_error": "In our tests on 61 crystals, our DFT code and VASP agreed within 0.05 eV on a centre and 1 point on a share nine times in ten, but another choice of orbitals often changes a share by 10 to 60% of itself, and typically moves a centre by 0.1 eV, or by 0.3 for an early metal's d and 0.7 for a metal's p."}, "notes": ["Our DFT code projects the states on free atoms' orbitals, made orthogonal by Löwdin's method, and our own script averages over energy, so counts and shares are approximate.", "A shell's centre is the mean energy of the middle 80% of its filled states, over all its element's atoms, and its marks are the means around their 10% and 90% points. Its count includes its share of the bonds, so a formally empty shell has one too.", "Energies are from the valence-band top, and states are counted down to −12 eV. A shell may have gaps between its marks, so its centre is a mean and needn't be a level. Weight in a distant band can pull a mark far out, and the centre too.", "The shares of the highest filled and the lowest empty state are means over any states that are degenerate with them. Those within 0.3 eV can differ, since a flatter band nearby can outweigh that state.", "The rest of the states lies in shells that aren't named, such as most elements' outer s, or in no orbital, as between the atoms.", "The remaining notes are on the crystal's structure and ground state.", "In a crystal of molecules, the gap in r²SCAN+rVV10 was typically 35 to 45% narrower than by G₀W₀ in our tests."], "caution": "Some of these results are doubtful; see the notes after them.", "values": {"filled_shells": {"C 2p": {"electrons_per_atom": 2.8, "centre_eV": -5.79, "lower_mark_eV": -9.8, "upper_mark_eV": -2.2}, "H 1s": {"electrons_per_atom": 0.7, "centre_eV": -6.12, "lower_mark_eV": -10.0, "upper_mark_eV": -3.8}, "O 2p": {"electrons_per_atom": 4.2, "centre_eV": -5.43, "lower_mark_eV": -8.9, "upper_mark_eV": -2.0}, "N 2p": {"electrons_per_atom": 3.3, "centre_eV": -5.55, "lower_mark_eV": -11.3, "upper_mark_eV": -1.8}, "S 3p": {"electrons_per_atom": 3.8, "centre_eV": -4.77, "lower_mark_eV": -9.0, "upper_mark_eV": -1.9}}, "shares_within_0.3_eV_of_the_valence_band_top_percent": {"C 2p": 84, "O 2p": 9, "N 2p": 4, "H 1s": 1, "S 3p": 1, "the rest": 1}, "shares_within_0.3_eV_of_the_conduction_band_bottom_percent": {"C 2p": 59, "N 2p": 19, "S 3p": 10, "H 1s": 4, "O 2p": 1, "the rest": 7}, "shares_of_the_highest_filled_state_percent": {"C 2p": 84, "O 2p": 9, "N 2p": 5, "H 1s": 1, "S 3p": 1, "the rest": 1}, "shares_of_the_lowest_empty_state_percent": {"C 2p": 67, "N 2p": 16, "S 3p": 7, "H 1s": 3, "O 2p": 2, "the rest": 6}}, "structure": {"cell": {"a": 5.576, "b": 9.771, "c": 12.614, "alpha": 86.18, "beta": 85.51, "gamma": 83.59}, "sites": [["C", "2i", 0.03, 0.158, 0.0687], ["C", "2i", 0.0096, 0.7268, 0.0093], ["C", "2i", 0.072, 0.4185, 0.863], ["C", "2i", 0.102, 0.9295, 0.2147], ["C", "2i", 0.123, 0.9915, 0.7863], ["C", "2i", 0.1613, 0.3955, 0.2346], ["C", "2i", 0.1579, 0.8795, 0.8584], ["C", "2i", 0.1642, 0.2694, 0.4198], ["C", "2i", 0.2269, 0.6485, 0.0267], ["C", "2i", 0.2468, 0.2712, 0.3011], ["C", "2i", 0.2465, 0.1279, 0.4709], ["C", "2i", 0.2547, 0.0803, 0.0729], ["C", "2i", 0.2926, 0.967, 0.1447], ["C", "2i", 0.264, 0.3828, 0.4748], ["C", "2i", 0.3529, 0.7463, 0.2958], ["H", "2i", 0.0348, 0.7149, 0.5721], ["H", "2i", 0.1795, 0.0453, 0.431], ["H", "2i", 0.1877, 0.1814, 0.2671], ["H", "2i", 0.1828, 0.1204, 0.5549], ["H", "2i", 0.2116, 0.3778, 0.5601], ["H", "2i", 0.1989, 0.4852, 0.4419], ["H", "2i", 0.2696, 1.0201, 0.7306], ["H", "2i", 0.3342, 0.8204, 0.8585], ["H", "2i", 0.3283, 0.6596, 0.3527], ["H", "2i", 0.4026, 0.1092, 0.0184], ["H", "2i", 0.409, 0.6501, 0.9915], ["H", "2i", 0.4318, 0.7088, 0.2197], ["H", "2i", 0.4444, 0.1112, 0.4652], ["H", "2i", 0.4448, 0.2603, 0.2916], ["H", "2i", 0.4687, 0.9079, 0.1442], ["H", "2i", 0.4749, 0.8124, 0.3263], ["H", "2i", 0.462, 0.3715, 0.4646], ["O", "2i", 0.1186, 0.8186, 0.2861], ["N", "2i", 0.1771, 0.316, 0.9208], ["N", "2i", 0.1705, 0.5561, 0.1086], ["N", "2i", 0.3022, 0.4531, 0.1621], ["S", "2i", 0.1444, 0.5349, 0.7591]], "relaxed_in": "r²SCAN+rVV10", "starting_structure": "a measured one from the Crystallography Open Database"}, "ground_state": {"method": "r²SCAN+rVV10", "program": "our DFT code", "energy_above_hull_meV_per_atom": 213, "magnetic_order": "none"}, "notes_on_the_results": {"notes": ["What a shell has below the lowest energy that is counted, as in the 2s bands of N, O and F, is left out, so its count can be short. That limit may run through a band here, so the marks and centres of H 1s and N 2p may depend on it.", "The remaining notes are on the crystal's structure and ground state.", "Its volume ends 8% smaller than in the measured structure from which it began. The calculation leaves out thermal and zero-point expansion."]}, "run_times": {"this_property": ["Our DFT code, r²SCAN+rVV10 single point with density of states (74 atoms, 45 k-points, 300-point k-mesh for the density of states): 2.5 min on 16 vCPUs (AMD EPYC)."]}}